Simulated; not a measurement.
{"step": "Al(CH3)BrCl* → Al(CH3)Br* + Cl*", "face": "Al₃Ta(110)", "about": "Part of a network of reactions for the thermal atomic layer deposition of Al3Ta on itself. The slab was cut from the crystal at rev-vdW-DF2's lattice (a = 3.846, c = 8.550 Å), and is 8.1 Å thick, with its lowest 57% of atoms held and Al outermost. In rev-vdW-DF2 it had the lowest surface energy of 23 endings of 9 low-index faces that aren't polar, each in its smallest cell, at chemical potentials midway between those of the film's equilibria with its two neighbouring solids. In rev-vdW-DF2's tests of this slab with Cl, CO and an adatom, a finer k-mesh than the energies' moved an energy of adsorption by up to 0.01 eV (0.7%), a wider cell (where the site was the same) by 0.01 eV (0.6%), and more held layers by 0.04 eV (2.3%), where the percentages are of those energies' mean size.", "method": "Plane-wave PAW DFT in our DFT code. rev-vdW-DF2 made the structures and vibrations, from starts that learned potentials proposed, and r²SCAN+rVV10, optB88-vdW and RPBE are single points on those structures. optB88-vdW is close kin to rev-vdW-DF2, so their agreement shows little, and RPBE has no dispersion, so it binds large fragments too weakly. A star marks what is adsorbed. Each fragment is alone in its cell on a clean face, where a film that grows is crowded and rough. Energies are electronic, with no zero-point energy unless they say so. The slab is Al66Ta18, with its lowest 48 atoms held, in a cell of 1.40 nm² by 25 Å, with a dipole correction. Its k-mesh is 2×2 shifted for structures and 3×3 for energies, which are extrapolated from a Gaussian smearing of 0.2 eV. Each energy had a search for lower electronic states. rev-vdW-DF2's also tested for a magnet, and the other methods have spin only where it found one. Wavenumbers are with the slab held still, so by the reduced mass the stretch of a bond to one of its atoms is too low, by up to about half where that atom is much the lighter. Reactants and products are each at their lowest found, and apart, from runs that aren't among those timed here. Free molecules and solids were relaxed in rev-vdW-DF2 too, in cells and meshes of their own, and each method has one cutoff for them and the slab. Atoms count as bonded within 1.22 times the sum of their covalent radii plus 0.1 Å, and hollows of different stacking aren't told apart.", "search": "The learned potential PET-MAD began 18 scans and 40 guesses with the bonds half made, and refined the lowest, which it also tried at 24 other places. Another learned potential climbed from 32 copies of the lowest tops. DFT tried 3 of the lowest paths, and a lower one may exist. Moves between sites and conformers are taken to be faster than the step. One calculator jumped between all these structures, which is the likely cause of any warning on its trajectory's energy.", "known_errors": ["Against 15 barriers of small molecules on Ru, Rh, Ir and NiAl, derived from measurements (three are those of functionals that match molecular beams, one of them RPBE), the mean absolute error was 0.41 eV (46% of the mean size) in rev-vdW-DF2, 0.50 (55%) in r²SCAN+rVV10, 0.35 (39%) in optB88-vdW and 0.16 (18%) in RPBE. On average rev-vdW-DF2 put the 7 from the gas 0.56 eV (77%) too low, the 5 splittings on the surface 0.29 eV (31%) too low and the 3 recombinations 0.28 eV (22%) too high. In rev-vdW-DF2, 29 differences between them of over 0.2 eV (0.87 on average) were 58% off, and 86% had the right sign. So rev-vdW-DF2 missed our pass mark (0.2 eV and 25%, with differences under 50% off and 85% right in sign). RPBE met it. Trends between faces are barely tested. No measured case had a halogen, a precursor or a large ligand, or was on Mo or a silicide.", "In all 26 whole reactions that were checked against tabulated enthalpies (of metal halides, carbonyls and RuO₄), all four methods put the way from the gaseous precursor to the film too far uphill, by a mean 1.6 to 1.9 eV a molecule (47% to 57% of the mean size). Their spread doesn't show this error, and how it's shared among the steps is unknown.", "A random 162 steps were searched again on PET-MAD alone, about three times as hard and from another seed. In rev-vdW-DF2 its top was over 0.1 eV lower (about 14% of a typical barrier) in 24, and that much higher in 11. Only 10 of the lower ones were converged saddles that lead to the products, and those were at most 0.5 eV lower.", "As a test of the program alone, VASP made r²SCAN+rVV10 single points on the same structures for 1099 steps of smaller fragments without spin. Its barriers differed from our DFT code's by a mean 0.004 eV (0.6% of their mean size), and by at most 0.03."], "outcome": "In DFT a rough band between a minimum of the reactants and one of the products showed no saddle above both, so the top is the highest minimum on it.", "top_above_the_reactants_eV": {"rev-vdW-DF2": 0.37, "r²SCAN+rVV10": 0.41, "optB88-vdW": 0.38, "RPBE": 0.34, "range": "0.07 eV, 19% of their mean size (0.04 eV without RPBE)"}, "top_above_the_free_molecule_eV": {"rev-vdW-DF2": -1.68, "r²SCAN+rVV10": -1.77, "optB88-vdW": -1.66, "RPBE": -0.83, "range": "0.94 eV, 63% of their mean size (0.11 eV without RPBE)", "signs": "agree"}, "reaction_energy_eV": {"rev-vdW-DF2": 0.46, "r²SCAN+rVV10": 0.52, "optB88-vdW": 0.47, "RPBE": 0.37, "range": "0.15 eV, 33% of their mean size (0.06 eV without RPBE)", "signs": "agree"}, "rates": {"about": "By transition-state theory, at kT/h over the highest in free energy of the top and the two sides, with no tunnelling, diffusion or count of equivalent paths. Where two fragments meet, a constant is per site, and is to be multiplied by both coverages. The adsorbate's atoms vibrate harmonically on a rigid slab, with imaginary modes and those under 50 cm⁻¹ raised to that, which understates the entropy of what is loosely bound.", "°C": [200, 300, 400], "forward": {"rev-vdW-DF2_zero_point_change_to_the_top_eV": -0.01, "rev-vdW-DF2_prefactor_over_the_top_at_300_°C_per_s": "5.7e+13", "log10_rate_constant_per_s": {"rev-vdW-DF2": [8.6, 9.6, 10.2], "r²SCAN+rVV10": [8.0, 9.0, 9.8], "optB88-vdW": [8.5, 9.4, 10.1], "RPBE": [9.6, 10.4, 10.9], "range": [1.6, 1.4, 1.1], "range_without_RPBE": [0.6, 0.6, 0.4]}}, "backward": "In every method its free energy only falls, so it's at the theory's ceiling of kT/h, about 1e13 per s.", "from_the_gas": {"about": "Of an ideal gas that is trapped at every collision, and then either leaves or takes this step, on 15 sites a nm².", "collisions_per_site_and_s_at_10_Pa": [6400.0, 5800.0, 5400.0], "log10_chance_per_collision": {"rev-vdW-DF2": [0.0, 0.0, 0.0], "r²SCAN+rVV10": [0.0, 0.0, 0.0], "optB88-vdW": [0.0, 0.0, 0.0], "RPBE": [0.0, 0.0, 0.0], "range": [0.0, 0.0, 0.0], "range_without_RPBE": [0.0, 0.0, 0.0]}}}, "in_rev-vdW-DF2": {"apart": {"Al(CH3)BrCl*": "Al to 4 Al and 1 Ta; Br to 1 Al; Cl to 1 Al", "Al(CH3)Br*": "Al to 4 Al and 1 Ta; Br to 1 Al", "Cl*": "Cl to 2 Al"}, "along_the_path": {"before": {"eV_against_the_top_on_the_structures_mesh": -0.36, "parting_Al1–Cl7_Å": 2.4, "bonded": "Al to 4 Al and 1 Ta; Br to 1 Al; Cl to 1 Al"}, "top": {"eV_against_the_top_on_the_structures_mesh": 0.0, "parting_Al1–Cl7_Å": 3.48, "bonded": "Al to 4 Al and 1 Ta; Br to 1 Al; Cl to 2 Al"}, "after": {"eV_against_the_top_on_the_structures_mesh": 0.0, "parting_Al1–Cl7_Å": 3.48, "bonded": "Al to 4 Al and 1 Ta; Br to 1 Al; Cl to 2 Al"}}, "at_the_top": {"bonds_to_the_slab_Å": {"Al1–Ta(s)": [2.69], "Al1–Al(s)": [2.86, 2.99, 2.99, 3.1], "Br2–Al(s)": [2.55], "Cl7–Al(s)": [2.38, 2.51]}, "own_bonds_Å": {"Al1–Br2": 2.53, "Al1–C3": 1.97, "C3–H4": 1.1, "C3–H5": 1.1, "C3–H6": 1.1}, "bader_charge_e": -1.13, "bader_charges_e": {"Al1": 1.26, "Br2": -0.81, "C3": -0.73, "H4": 0.01, "H5": -0.01, "H6": 0.01, "Cl7": -0.86}, "work_function_eV": {"clean": 4.01, "with_it": 4.29}, "d_band_centre_of_the_bonded_atoms_when_clean_eV": 0.47, "largest_move_of_a_slab_atom_Å": 0.11, "wavenumbers_cm-1": "9i 33 45 61 64 84 114 145 152 202 217 255 608 621 652 1170 1385 1394 2924 2994 3012", "structure_Å": "Al1 0.00 0.00 1.47; Br2 1.47 1.73 2.60; C3 -1.03 -0.69 3.01; H4 -0.98 0.00 3.86; H5 -2.09 -0.82 2.74; H6 -0.65 -1.67 3.35; Cl7 2.79 -1.99 2.09; Ta(s) 0.19 -0.09 -1.21; Al(s) 1.56 -2.28 0.07; Al(s) -1.21 2.09 -0.05; Al(s) -1.20 -2.28 -0.04; Al(s) 1.61 2.10 0.08; Al(s) 4.28 -2.24 0.08"}}, "notes": ["No barrier was sought between the gas and its adsorbed state.", "In rev-vdW-DF2, r²SCAN+rVV10, optB88-vdW the top lies below the reactants or the products, so the barrier is only the rise to the higher of those."], "run_times": ["a search for a fragment's poses with the learned potential PET-MAD (91 atoms): 372 s on 16 vCPUs (AMD EPYC).", "a search for a step's saddles with the learned potential PET-MAD (91 atoms): 1,024 s on 16 vCPUs (Intel Xeon).", "rev-vdW-DF2 search for a saddle and its ends in our DFT code, with the learned potential PET-MAD choosing the steps, 2 runs (91 atoms): 291 to 2,557 s each on 16 vCPUs (AMD EPYC, Intel Xeon).", "rev-vdW-DF2 relaxation of a slab in our DFT code (84 atoms): 35 s on 16 vCPUs (AMD EPYC).", "rev-vdW-DF2 single point on a slab in our DFT code, with a search for lower electronic states, 3 runs (84 to 91 atoms): 18 to 257 s each on 16 vCPUs (AMD EPYC).", "r²SCAN+rVV10 single point on a slab in our DFT code, with a search for lower electronic states, 2 runs (84 to 91 atoms): 126 to 167 s each on 16 vCPUs (AMD EPYC).", "optB88-vdW single point on a slab in our DFT code, with a search for lower electronic states, 2 runs (84 to 91 atoms): 29 to 70 s each on 16 vCPUs (AMD EPYC).", "RPBE single point on a slab in our DFT code, with a search for lower electronic states, 2 runs (84 to 91 atoms): 28 to 50 s each on 16 vCPUs (AMD EPYC).", "searches for saddles and their ends with a learned potential, and not DFT (91 atoms): 21 s on one shared H100.", "rev-vdW-DF2 force constants of an adsorbate by finite differences in our DFT code, 2 runs (91 atoms): 451 to 600 s each on 16 vCPUs (Intel Xeon)."]}